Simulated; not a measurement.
{"formula": "TlAgSbBr5", "space_group": "C2/c", "property": "relaxed structure and formation energy", "method": {"name": "r²SCAN+rVV10", "program": "our DFT code"}, "notes": ["A learned potential took the relaxation's first steps, and DFT finished it. No distortion of lower symmetry was looked for, except any that an order of spins or orbitals brings, so the crystal may be unstable against one.", "The values with spin–orbit coupling rest on a further run, with no atom moved. All the others leave it out. In our tests on six compounds, our DFT code and VASP differed by 0.01 eV per atom on average in the coupling's effect on the formation energy.", "The hull is built from a list of measured and predicted phases of these elements, in the same method. Most of those were relaxed by a learned potential and then loosely by DFT, which in a few left the potential's cell as it was.", "In our tests the cohesive energies of 22 transition metals missed by 0.4 eV per atom on average, and a compound carries its elements' errors in proportion.", "Without spin–orbit coupling, which lowers free atoms of Tl, Pb, Bi and Po, the cohesive energy is too high.", "A label such as Br1 counts that element's sites, in the structure's order.", "Our list of phases has no other structure of this formula, so none was compared.", "r²SCAN+rVV10 puts Cu's and Ag's filled d levels too high, so such a compound's gap is typically 1 to 2 eV too narrow, and can close.", "With spin–orbit coupling a gap in r²SCAN+rVV10 is usually too narrow, so it needn't be nearer the real one than the gap without."], "caution": "Some of these results are doubtful; see the notes after them.", "structure": {"cell": {"a": 8.804, "b": 12.2, "c": 10.072, "beta": 106.76}, "sites": [["Tl", "4e", 0, 0.3799, 0.25], ["Ag", "4e", 0, 0.6578, 0.25], ["Sb", "4a", 0, 0, 0], ["Br", "4e", 0, 0.103, 0.25], ["Br", "8f", 0.1351, 0.1968, 0.6164], ["Br", "8f", 0.1914, 0.4237, 0.984]], "relaxed_in": "r²SCAN+rVV10", "before_relaxation": {"source": "a calculated one from the Alexandria database", "space_group": "C2/c", "cell": {"a": 9.257, "b": 12.996, "c": 10.693, "beta": 112.37}, "sites": [["Tl", "4e", 0, 0.3558, 0.25], ["Ag", "4e", 0, 0.6943, 0.25], ["Sb", "4a", 0, 0, 0], ["Br", "4e", 0, 0.0769, 0.25], ["Br", "8f", 0.113, 0.1997, 0.5931], ["Br", "8f", 0.1862, 0.4405, 0.9404]]}}, "values": {"formation_energy_eV_per_atom": -0.635, "energy_above_hull_meV_per_atom": 58, "cohesive_energy_eV_per_atom": 2.6, "band_gap_eV": 2.1, "gap_is_direct": true, "least_direct_gap_eV": 2.1, "density_g_per_cm3": 5.34, "volume_Å3_per_atom": 32.37, "magnetic_order": "none", "formation_energy_with_spin_orbit_eV_per_atom": -0.607, "band_gap_with_spin_orbit_eV": 1.99, "least_direct_gap_with_spin_orbit_eV": 1.99, "dimensions_of_bonding": 3, "is_polar": false, "nearest_neighbours_Å": {"Ag–Br": 2.66, "Sb–Br": 2.78, "Tl–Br": 3.24}, "neighbours": {"Tl": "7 Br at 3.24 to 3.59 Å and 1 Ag at 3.39 Å [2 more Br at 4.18 Å]", "Ag": "4 Br (2 at 2.66 and 2 at 2.70 Å) and 1 Tl at 3.39 Å [AgBr₄, with angles of 94, 98, 115 and 136°]", "Sb": "6 Br (2 at 2.78, 2 at 2.81 and 2 at 2.83 Å) [SbBr₆ octahedron, angles 83 to 97°]", "Br1": "2 Sb at 2.81 Å (127° apart) and 1 Tl at 3.38 Å", "Br2": "1 Ag at 2.70 Å, 1 Sb at 2.78 Å (Ag–Br–Sb 125°) and 1 Tl at 3.24 Å", "Br3": "1 Ag at 2.66 Å, 1 Sb at 2.83 Å (Ag–Br–Sb 122°) and 2 Tl at 3.44 and 3.59 Å"}, "lowest_mixture_of_other_formulas": [{"formula": "Tl3Sb2Br9", "space_group": "P2_1/c", "share_of_atoms": 0.583, "formation_energy_eV_per_atom": -0.811, "structure_is_by_analogy": true}, {"formula": "AgBr", "space_group": "Fm-3m", "share_of_atoms": 0.25, "formation_energy_eV_per_atom": -0.436, "structure_is_from": "the Materials Project"}, {"formula": "SbBr3", "space_group": "P2_1/c", "share_of_atoms": 0.167, "formation_energy_eV_per_atom": -0.669, "structure_is_from": "our own calculations"}], "energy_above_that_mixture_meV_per_atom": 58}, "notes_on_the_results": {"notes": ["The crystal's relaxation moved far from the starting structure.", "Through its 7 Br, Tl shares edges with 2 Tl, 1 Ag and 2 Sb, and corners with 4 Ag and 4 Sb. Through its 4 Br, Ag shares an edge with 1 Tl, and corners with 4 Tl and 4 Sb. Through its 6 Br, Sb shares edges with 2 Tl, and corners with 4 Tl, 4 Ag and 2 Sb (Sb–Br–Sb 127°).", "The formation energy is relative to hcp Tl, fcc Ag, rhombohedral Sb and solid Br₂.", "The SbBr₃ in the mixture lies 6 meV per atom below a measured form, which is in space group Pnma (COD 1534382).", "No moments survive from a start with parallel spins.", "The band gap is direct, at the zone-boundary point k = (0.5, 0.5, 0). Here k is in the reciprocal axes of the conventional cell."], "on_the_method": {"known_error": "On compounds with a large volume per atom in our tests, it missed measured formation enthalpies by 0.06 eV per atom and volumes by 1.7% on average. Its competing phases and elements may have used any of our builds. Put on one zero, their energies agreed within 0.13 meV per atom in nine of ten, but about one magnetic run in fifty ended in another state."}}, "run_times": {"relaxation_and_ground_state": ["The learned potential PET-MAD, first guess at the structure, which DFT may not use (16 atoms): 9 s on 4 vCPUs (AMD EPYC).", "Our DFT code, r²SCAN+rVV10 single point (16 atoms, 18 k-points, spin-polarised): 7 s on 16 vCPUs (Intel Xeon).", "Our DFT code, r²SCAN+rVV10 single point (16 atoms, 12 k-points): 16 s on 4 vCPUs (Intel Xeon).", "Our DFT code, r²SCAN+rVV10 relaxation, 3 runs (16 atoms): from 11 s (18 k-points, 2 steps) to 17 s (84 k-points, 2 steps) on 16 vCPUs (Intel Xeon), summing to 44 s.", "Our DFT code, r²SCAN+rVV10 single point with band energies, 3 runs (16 atoms, 18 k-points): from 10 s (bands at 36 k-points) to 15 s (bands at 17 k-points) on 16 vCPUs (Intel Xeon), summing to 40 s.", "Our DFT code, r²SCAN+rVV10+SOC single point with band energies, 2 runs (16 atoms, 12 k-points): 21 s (bands at 10 k-points) and 28 s (with a search for the band edges over many further k-points) on 16 vCPUs (Intel Xeon).", "Together these used 39 vCPU-minutes."]}}